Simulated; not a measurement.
{"formula": "ScWN3", "space_group": "P2_1/m", "property": "point defect", "of": {"defect": "Mg on Sc's site"}, "method": {"name": "HSE06 supercell at one k-point, with the atoms held where r²SCAN left them after a search in PBEsol, and corrected for its size", "program": "VASP 6.6.1, with our DFT code for the band gap and the permittivities, and pydefect 0.10.1 for the correction", "known_error": "Only two deep acceptors' levels were checked, which were 0.06 and 0.13 eV deeper than measured; it binds localised holes less deeply than our study in r²SCAN, by up to 2 eV in the widest gaps."}, "notes": ["Charges from +1 to −1 were calculated, in a supercell of 80 atoms whose images lie 10.6 Å apart. There, at one mean-value k-point, away from Γ, VASP relaxed nine defect structures with PBEsol, and then, with r²SCAN, the best at each charge that the defect held. A relaxation stops, often at its first step in the second functional, once it is predicted to gain under 4 meV more in the first or 8 meV in the second, and that gain is counted. One that runs out of steps may have up to 50 meV left. The size correction (after Kumagai and Oba) uses a static permittivity of 14 to 24 by axis.", "VASP then ran HSE06 on three of the defect's structures and on the perfect cell, with the atoms held. Those are the states that were stable in r²SCAN or might become so, and the hybrid hasn't tested any other charge. The valence-band top is the perfect cell's highest level, moved by r²SCAN's step from its k-point to the true top, and the gap of 2.6 eV is HSE06's by our DFT code. These values leave out spin–orbit coupling, which hardly changes the ground state's gap.", "Only the nearest neighbours are listed, so longer bonds may be left out.", "The remaining notes are on the crystal's structure and ground state.", "The gap in r²SCAN is typically 20 to 30% too narrow, by our tests."], "caution": "Some of these results are doubtful; see the notes after them.", "values": {"host_band_gap_eV": 2.58, "stable_charges": [0, -1], "further_charges_may_be_stable": true, "transition_levels": [{"charges": "0/-1", "above_valence_band_eV": 0.41, "below_conduction_band_eV": 2.18}]}, "structure": {"cell": {"a": 5.319, "b": 3.466, "c": 7.907, "beta": 107.91}, "sites": [["Sc", "2e", 0.0291, 0.25, 0.3276], ["W", "2e", 0.4823, 0.25, 0.8165], ["N", "2e", 0.2062, 0.25, 0.606], ["N", "2e", 0.6291, 0.25, 0.1129], ["N", "2e", 0.783, 0.25, 0.759]], "relaxed_in": "r²SCAN", "starting_structure": "a calculated one from the Open Quantum Materials Database"}, "ground_state": {"method": "r²SCAN", "program": "our DFT code", "energy_above_hull_meV_per_atom": 4, "magnetic_order": "none"}, "notes_on_the_results": {"notes": ["As the Fermi level rises through the gap, the defect's charge goes from 0 to −1. (0/−1) lies 0.41 eV above the valence-band top and 2.18 eV below the conduction-band bottom. No positive state was found to be stable in the gap (but no starting structure put a second hole into the first one's distortion).", "Counting from the valence-band top, the study from r²SCAN's energies, in the same gap, has (0/−1) at 0.36 eV. That study's energy at a charge of 0 isn't plain r²SCAN's, whose self-interaction tends to spread a carrier. The trapped hole's energy is taken from its orbital, as calculated in the same structure without that carrier.", "At a charge of −1, it has 6 N at 2.12 to 2.39 Å, where Sc had 6 N at 2.11 to 2.29 Å. At a charge of 0, with one unpaired electron and 76% of the atoms' spin on two N and one W, it has 6 N at 2.11 to 2.54 Å, where Sc had 6 N at 2.11 to 2.29 Å.", "At a charge of 0, HSE06 leaves a force of 0.9 eV/Å, net of any in the perfect cell, on an atom, so that state might gain up to some tenths of an eV by relaxing. With self-interaction taken out, the study in r²SCAN traps a hole 0.36 eV from the valence-band top, at a charge of 0. Methods can differ by half an eV or more on such a carrier, even on one structure.", "HSE06 often makes so wide a gap too narrow, by a few tenths of an eV or, in the widest, by over 2 eV, so levels may lie further from one edge or both than is given, and one just inside the true gap may be missed."]}, "run_times": {"this_property": ["Our DFT code, r²SCAN single point (10 atoms, 72 k-points): 7 s on 4 vCPUs (AMD EPYC).", "Our DFT code, HSE06 single point with band energies (10 atoms, 72 k-points, bands at 4 k-points): 72 s on 16 vCPUs (AMD EPYC).", "Our DFT code, r²SCAN single point with band energies (10 atoms, 150 k-points, bands at 4 k-points): 8 s on 4 vCPUs (AMD EPYC).", "Our DFT code, r²SCAN DFPT Γ-point phonons, permittivity and Born charges with their ground state (10 atoms, 120 k-points, further k-points of its own for the field's response): 31 s on 16 vCPUs (AMD EPYC).", "pydefect, finite-size charge corrections, 17 runs: 2 to 4 s each on 4 vCPUs, summing to 41 s.", "Its runs, timed or not, include those on the perfect crystal, and the semilocal search for the defect's structures."]}}